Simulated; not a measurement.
{"formula": "BaMnO3", "space_group": "P6_3/mmc", "property": "relaxed structure and formation energy", "method": {"name": "r²SCAN+U (U = 1.7 eV on Mn)", "program": "dft", "known_error": "On oxides and halides with a U in our tests, it missed measured formation enthalpies by 0.03 eV per atom and volumes by 1% on average. Its competing phases and elements may have used any of our builds. Put on one zero, their energies agreed within 0.13 meV per atom in nine of ten, but about one magnetic run in fifty ended in another state."}, "notes": ["A learned potential took the relaxation's first steps, and DFT finished it. No distortion of lower symmetry was looked for, except any that an order of spins or orbitals brings, so the crystal may be unstable against one.", "The hull is built from a list of measured and predicted phases of these elements, in the same method. Most of those were relaxed by a learned potential and then loosely by DFT, which in a few left the potential's cell as it was.", "The energies of the metals with a U, and of O₂, F₂ and Cl₂, each have a shift that is fitted to measured formation enthalpies.", "A label such as Ba1 counts that element's sites, in the structure's order.", "The formation energy is relative to bcc Ba, Mn's fitted energy and O₂'s fitted energy.", "The relaxed crystal is itself among the listed phases, one from the Materials Project.", "In our tests on oxides, the gap in r²SCAN with a U missed measured ones by 0.5 eV on average, and was about as often too wide as too narrow.", "r²SCAN+U can choose the wrong magnetic order, or give one to a crystal that really has none."], "structure": {"cell": {"a": 5.647, "c": 9.227}, "sites": [["Ba", "2a", 0, 0, 0], ["Ba", "2c", "1/3", "2/3", 0.25], ["Mn", "4f", "1/3", "2/3", 0.6124], ["O", "6g", 0.5, 0, 0], ["O", "6h", 0.8118, 0.6236, 0.25]], "relaxed_in": "r²SCAN+U (U = 1.7 eV on Mn)", "before_relaxation": {"source": "a calculated one from the Materials Project", "space_group": "P6_3/mmc", "cell": {"a": 5.667, "c": 9.25}, "sites": [["Ba", "2a", 0, 0, 0], ["Ba", "2c", "1/3", "2/3", 0.25], ["Mn", "4f", "1/3", "2/3", 0.6126], ["O", "6g", 0.5, 0, 0], ["O", "6h", 0.8116, 0.6232, 0.25]]}}, "values": {"formation_energy_eV_per_atom": -2.529, "energy_above_hull_meV_per_atom": 10, "band_gap_eV": 2.22, "gap_is_direct": true, "least_direct_gap_eV": 2.22, "density_g_per_cm3": 6.26, "volume_Å3_per_atom": 12.74, "magnetic_order": "antiferromagnetic", "kind_of_order_is_decided_in_this_method": true, "net_moment_μB_per_formula_unit": 0.0, "dimensions_of_bonding": 3, "is_polar": false, "nearest_neighbours_Å": {"Mn–O": 1.9, "Ba–O": 2.82}, "neighbours": {"Ba1": "12 O (6 at 2.82 and 6 at 2.95 Å) [BaO₁₂ cuboctahedron]", "Ba2": "12 O (6 at 2.82 and 6 at 2.83 Å) [BaO₁₂ anticuboctahedron]", "Mn": "6 O (3 at 1.90 and 3 at 1.93 Å) [MnO₆ octahedron, angles 80 to 94°]", "O1": "2 Mn at 1.93 Å (180° apart) and 4 Ba at 2.82 Å", "O2": "2 Mn at 1.90 Å (84° apart) and 4 Ba (2 at 2.83 and 2 at 2.95 Å)"}, "shortest_distances_of_other_pairs_Å": {"Mn–Mn": 2.54, "Ba–Mn": 3.34, "Ba–Ba": 3.99}, "lowest_mixture_of_other_formulas": [{"formula": "Ba6Mn5O16", "space_group": "Cmce", "share_of_atoms": 0.879, "formation_energy_eV_per_atom": -2.586, "structure_is_from": "the Materials Project"}, {"formula": "BaMn8O16", "space_group": "P-1", "share_of_atoms": 0.116, "formation_energy_eV_per_atom": -2.064, "structure_is_by_analogy": true}, {"formula": "O2", "share_of_atoms": 0.005}], "energy_above_that_mixture_meV_per_atom": -16}, "measured": ["Measured on BaMnO3 (β, hexagonal, P63/mmc): density 6.11 g/cm³ (X-ray density).", "Measured on BaMnO3 (β, hexagonal, P63/mmc): density 6.07 g/cm³ (pycnometry).", "Measured on BaMnO3 (R-3m): volume 12.93 Å³/atom (diffraction)."], "notes_on_the_results": {"notes": ["Through its 12 O, Ba1 shares faces with 8 Ba and 6 Mn, and corners with 6 Ba and 6 Mn. Through its 12 O, Ba2 shares faces with 6 Ba and 8 Mn, and corners with 12 Ba. Through its 6 O, Mn shares faces with 7 Ba and 1 Mn, and corners with 3 Ba and 3 Mn (Mn–O–Mn 180°).", "The crystal lies 10 meV per atom above another structure of this formula, a measured one (COD 4002228) in space group P6_3/mmc too but with its atoms arranged differently. That structure has a formation energy of −2.539 eV per atom and 13.7 Å³ per atom, and is listed with 10 atoms in its primitive cell. On its own mesh of k-points, that structure's gap is 2.9 eV in r²SCAN+U (a full calculation may find another magnetic order, and a gap that differs by about 1 eV).", "Occupations of the d shells' natural orbitals, out of 1 for each spin, with U = 1.7 eV on Mn: Mn, majority 0.99 × 3, 0.48 × 2 and minority 0.32 × 2, 0.15 × 3.", "The band gap is direct, at Γ."]}, "run_times": {"relaxation_and_ground_state": ["r²SCAN+U single point, 7 runs (20 atoms, 48 k-points): from 9 s (light settings) to 29 s (spin-polarised, light settings) on 4 vCPUs (AMD EPYC), summing to 2.0 min.", "r²SCAN+U single point, 6 runs (spin-polarised): from 10 s (40 atoms, 24 k-points, light settings) to 16 s (20 atoms, 196 k-points) on 16 vCPUs (AMD EPYC), summing to 80 s.", "r²SCAN+U relaxation, 3 runs (20 atoms, 48 k-points, spin-polarised): from 12 s (6 steps) to 18 s (5 steps) on 16 vCPUs (AMD EPYC), summing to 44 s.", "r²SCAN+U single point with band energies, 2 runs (20 atoms, 196 k-points, spin-polarised): 16 s (bands at 3 k-points) and 30 s (bands at 48 k-points) on 16 vCPUs (AMD EPYC).", "Together these used 53 vCPU-minutes."]}}